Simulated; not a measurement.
{"formula": "Na3PaPu2S6", "space_group": "C2/m", "property": "magnetic ground state among collinear orders", "method": {"name": "r²SCAN", "program": "dft", "known_error": "On compounds of Ce, Yb and the actinides in our tests, it told rightly whether a magnet has a net moment or is an antiferromagnet in 29 of 41, and gave moments to 30 of 43 that have no magnetic order."}, "notes": ["The moments are spins alone, and a site's is that within a sphere whose radius is about 0.4 of its atom's shortest bond.", "A label such as S1 counts that element's sites, in the structure's order.", "The values with spin–orbit coupling rest on a further run, with no atom moved and the spins started along c. All the others leave it out. A small change in an actinide's spin doesn't show that the coupling matters little.", "The polarisation is averaged over about 0.1 eV.", "Few compounds of Pa have been made, so a missing competing phase is likelier than usual.", "A partly filled 5f shell has several states in r²SCAN, and a calculation can end in one that is up to 0.1 eV per atom above the lowest, with another gap and another ranking of the magnetic orders.", "The moments on protactinium and plutonium are the spins alone, without the orbital moment, which opposes the spin and is usually as large or larger. The real moments on protactinium and plutonium, and their order, may be quite different, or they may vanish. With five 5f electrons plutonium's real moment is about 1 μB at most, and with six it is zero, so a larger spin here doesn't mean a larger real moment.", "r²SCAN can give a metal moments that are too large, or that the real one lacks, and can choose the wrong order."], "caution": "Some of these results are doubtful; see the notes after them.", "structure": {"cell": {"a": 7.057, "b": 12.295, "c": 7.021, "beta": 109.74}, "sites": [["Na", "2a", 0, 0, 0], ["Na", "4g", 0, 0.3322, 0], ["Pa", "2d", 0, 0.5, 0.5], ["Pu", "4h", 0, 0.1666, 0.5], ["S", "4i", 0.2512, 0, 0.7304], ["S", "8j", 0.2392, 0.338, 0.7333]], "relaxed_in": "r²SCAN", "starting_structure": "a calculated one from the Alexandria database"}, "values": {"magnetic_order": "ferromagnetic", "kind_of_order_is_decided_in_this_method": false, "net_moment_μB_per_formula_unit": 12.0, "magnetisation_T": 0.49, "site_moments_μB": {"Pa": 1.03, "Pu": 4.98, "S1": -0.05, "S2": -0.04}, "spin_polarisation_at_fermi_level_percent": 100, "whole_band_gap_of_the_insulating_spin_eV": 3.52, "with_spin_orbit": {"sizes_of_spin_moments_μB": {"Pa": 0.94, "Pu": 4.78}, "net_spin_moment_μB_per_formula_unit": 11.61}, "without_it_on_the_same_k_points": {"sizes_of_spin_moments_μB": {"Pa": 1.03, "Pu": 4.98}, "net_spin_moment_μB_per_formula_unit": 12.0}, "list_of_orders": [{"order": "parallel spins", "energy_meV_per_magnetic_atom": 0}, {"order": "spins opposed in none of the Pa–Pu pairs at 4.08 Å, none of the Pu–Pu pairs at 4.08 Å and all of the Pa–Pu pairs at 7.02 Å", "energy_meV_per_magnetic_atom": 0.9}, {"order": "spins opposed in half of the Pa–Pu pairs at 4.08 Å, half of the Pu–Pu pairs at 4.08 Å and half of the Pa–Pu pairs at 7.02 Å", "energy_meV_per_magnetic_atom": 25}, {"order": "spins opposed in all of the Pa–Pu pairs at 4.08 Å, all of the Pu–Pu pairs at 4.08 Å and all of the Pa–Pu pairs at 7.02 Å", "energy_meV_per_magnetic_atom": 42}]}, "ground_state": {"method": "r²SCAN", "program": "dft", "energy_above_hull_meV_per_atom": 8}, "notes_on_the_results": {"notes": ["By their coarse meshes of k-points, the list's energies can be several meV off.", "The magnetic order is undecided, since the lowest states are too close to rank with confidence. One of them has opposed spins and no net moment, and the values are for another.", "This is the lowest state found from 20 collinear starts. The list's distances and energies, per Pa or Pu atom, are from rougher runs with fewer k-points, on the structure relaxed from parallel spins. With the full k-points, and relaxed only where that promised a gain, the best other state lies 1.1 meV per Pa or Pu atom higher. The list leaves out further states, from +25 up.", "It is a half-metal, with its gap in the minority spin. r²SCAN puts the filled 5f levels of protactinium and plutonium too high and the empty ones too low, which can close a gap, and then makes its magnetic order and spin polarisation unreliable."]}}